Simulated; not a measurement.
{"formula": "Ti2TaIr3", "space_group": "Pmma", "property": "plasma frequency and Fermi velocity", "method": {"name": "r²SCAN", "program": "The DFT code and BoltzTraP2 26.3.1", "known_error": "In our tests on 28 metals, its plasma frequencies missed the measured ones by 13% in the median and were mostly too high, most of all in the magnets Fe and FeSn, at 1.7 and 2.6 times the measured."}, "notes": ["BoltzTraP2 interpolated the bands from 1320 irreducible k-points. The sums over the Fermi surface are at 300 K, without spin–orbit coupling. The plasma frequency is Drude's, unscreened. All electrons are taken to have one mean free path λ, which isn't calculated. Correlations that make electrons heavier are left out."], "structure": {"cell": {"a": 13.539, "b": 2.882, "c": 4.697}, "sites": [["Ti", "4i", 0.087, 0, 0.2382], ["Ta", "2e", 0.25, 0, 0.6428], ["Ir", "2f", 0.25, 0.5, 0.1311], ["Ir", "4j", 0.0759, 0.5, 0.7511]], "relaxed_in": "r²SCAN", "starting_structure": "a calculated one, made by putting other elements into a structure from the Materials Project or the Crystallography Open Database and relaxing it with the learned potential PET-OMat"}, "values": {"plasma_frequency_eV": 3.91, "rms_fermi_velocity_1e5_m_per_s": 3.21, "resistivity_times_mean_free_path_1e-16_ohm_m2": 11.7, "lowest_plasma_frequency_eV": 3.22, "highest_plasma_frequency_eV": 4.8, "resistivity_times_mean_free_path_along_best_axis_1e-16_ohm_m2": 8.51, "resistivity_times_mean_free_path_along_worst_axis_1e-16_ohm_m2": 14.8}, "ground_state": {"method": "r²SCAN", "program": "dft", "energy_above_hull_meV_per_atom": 56, "magnetic_order": "none"}, "notes_on_the_results": {"notes": ["The plasma frequency is 4.80 eV along b, 3.52 along c and 3.22 along a, with a root mean square of 3.91. On their own k-mesh, these sums have 0.87 states per eV and atom at the Fermi level.", "The resistivity times λ is 8.51 × 10⁻¹⁶ Ω m² along b, 14.1 along c and 14.8 along a, with a harmonic mean of 11.7."]}, "run_times": {"this_property": ["r²SCAN single point with band energies, 8 runs (12 atoms, 240 k-points): from 12 s (bands at 90 k-points) to 32 s (bands at 320 k-points) on 16 vCPUs (AMD EPYC), summing to 3.1 min.", "BoltzTraP2, band interpolation and Boltzmann transport, 4 runs (12 atoms): from 3 s (13 bands, 90 irreducible k-points) to 10 s (14 bands, 1,320 irreducible k-points) on 4 vCPUs (AMD EPYC), summing to 22 s.", "Together these used 51 vCPU-minutes."]}}